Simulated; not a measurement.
{"material": "A free film of brookite (Pbca) TiO2 with (001) faces, 6 layers of cations thick, at its crystal's own lattice, with 5 × (HF taken up) on each face of the cell", "series": ["A free film of brookite (Pbca) TiO2 with (001) faces, 6 layers of cations thick, at its crystal's own lattice, with both faces ended alike. What changes is the ending.", "A free film of brookite (Pbca) TiO2 with (001) faces, 6 layers of cations thick, at its crystal's own lattice, with n × (HF taken up) on each face of the cell. What changes is the number n."], "method": "Plane-wave PAW DFT in VASP 6.6.1, with static nuclei and a 600 eV cutoff, on a neutral periodic film of Ti24O48F10H10 with 14 Å of vacuum and a dipole correction. It was cut from the crystal's r²SCAN+rVV10 structure (indexed on a cell of 9.167, 5.441 and 5.123 Å at 90.0°, 90.0° and 90.0°), with a face of 5.441 × 9.167 Å at 90.0°. Energies are on a 2×1 k-mesh that is shifted off Γ. Levels are on a 2×2 one with Γ, which can miss a band's edge, and so are HSE06's energies, as differences from r²SCAN+rVV10's. One-shot HSE06 is HSE06's energy and levels on r²SCAN+rVV10's orbitals, without self-consistency. There is no vibrational energy, substrate or electrode. The learned potential PET-MAD, with an electrostatic term of ours, relaxed 2178 arrangements of a face on 3 cuts of the crystal, with the inside held, and then 80 whole films. With its steps, r²SCAN+rVV10 relaxed 7 structures, and this is the lowest that keeps the phase. The others ended +0.00, +0.01, +0.06, +0.33, +0.36 and +0.38 eV from it. No larger cell was searched, and no other phase unless the film fell into it. Every atom was free, with no symmetry. The other functionals' values are single points on that structure and on its crystal's. By our own marks, a film keeps its phase if at most a twentieth of its middle layers' bonds break, as few are new, and as vectors they lie within 0.35 Å of the crystal's on average. A bond that moves by over 1.2 Å counts as broken.", "known_errors": ["We have no measured energy for this sort of ending.", "The crystals' ionisation energies in HSE06, one-shot or self-consistent, against 9 from photoemission on oxides and GaN: 7% off on average (our mark is 10%), and 3 are too large in size; the changes between them are 71% off (mark 50%), and 24 of 27 go the right way. This missed our marks.", "A search with twice the effort, from another seed, found a lower form, by over 0.02 J/m², in 3 of 34 films with an ending or moved ions that keep their phase. The largest gain was 0.09 J/m², or 8% of their mean surface energy.", "The records give the forms so found, but a film with no such start may have missed as much.", "With hydrogen on the faces, the levels depend on which of several nearly tied arrangements is lowest. In 33 of our first 94 watered films with several forms, those within 0.1 eV of each other differed by over 0.5 eV in the vacuum's step, and by up to 1.9 eV, or 30% of an ionisation energy.", "In PBEsol, Quantum ESPRESSO's energies for each area differ from VASP's by 1.1% on average, in 82 of our bare films.", "On average over the 83 of our bare TiO2 films that had both, one-shot HSE06 differs from self-consistent HSE06 by 1.2% in the energy for each area, -0.04 eV (-0.4%) in the ionisation energy and +0.40 eV (+10.1%) in the gap.", "All these functionals put the anatase, brookite and α-PbO₂-type crystals under rutile, but calorimetry has the first two 27 and 7 meV per cation over it (Ranade et al., 2002), so comparisons of TiO2's phases are biased against rutile."], "doubts": ["Some of these results are doubtful; see the notes after them."], "thickness_at_the_crystal's_density_nm": 1.54, "r²SCAN+rVV10_phase": "Of the 72 bonds that its middle has as cut, it has broken 0, and it has made 0 new. As vectors they lie 0.04 Å from the crystal's. The coordination there is 5.8. So it keeps its phase.", "energies": {"about": "The film's energy over that of its crystal and the gases, for the area of its two faces, so it's their mean. The cell takes up 10 HF, as free molecules at 0 K.", "surface_energy_J_per_m2": {"r²SCAN+rVV10": -1.103, "r²SCAN": -1.158, "PBEsol": -1.071, "LDA": -1.34, "one-shot HSE06": -1.019}, "the_compound's_usual_phase": "rutile (P4₂/mnm)", "the_film's_energy_over_that_phase's_crystal_and_the_gases_meV_per_cation": {"r²SCAN+rVV10": -301.9, "r²SCAN": -329.3, "PBEsol": -319.7, "LDA": -379.2, "one-shot HSE06": -307.0}, "its_own_crystal's_part_of_that_meV_per_cation": {"r²SCAN+rVV10": -15.8, "r²SCAN": -28.7, "PBEsol": -41.9, "LDA": -31.7, "one-shot HSE06": -42.7}, "coverage": "10.02 × (HF taken up) per nm²", "energy_of_the_change_from_the_bare_film_eV": {"for": "each (HF taken up)", "r²SCAN+rVV10": -1.505, "r²SCAN": -1.363, "PBEsol": -1.233, "LDA": -1.591, "one-shot HSE06": -1.127, "methods_agree_on_the_sign": "yes"}}, "r²SCAN+rVV10_stress": {"about": "The film's stress beyond its crystal's, as the mean of its two faces. It's positive where a face would shrink, and x is along the cell's first axis.", "surface_stress_N_per_m": {"xx": -0.41, "yy": -0.51, "xy": 0.51}}, "levels_eV": {"the_top's_vacuum_over_the_bottom's": {"r²SCAN+rVV10": 0.0, "r²SCAN": 0.0, "PBEsol": 0.0, "LDA": 0.0}, "about_the_edges": "Against the vacuum beside each face. The film's own edges are its last filled and first empty levels, wherever in the film they lie. The crystal's edges are those of the bulk, placed by the mean potential at the middle layers' cations, so they leave out surface states and confinement.", "the_film's_own_edges": {"r²SCAN+rVV10": {"top": {"ionisation_energy": 7.72, "electron_affinity": 4.96}, "bottom": {"ionisation_energy": 7.71, "electron_affinity": 4.96}, "gap": 2.76}, "one-shot HSE06": {"top": {"ionisation_energy": 8.41, "electron_affinity": 4.12}, "bottom": {"ionisation_energy": 8.41, "electron_affinity": 4.11}, "gap": 4.3}}, "the_crystal's_edges": {"r²SCAN+rVV10": {"top": {"ionisation_energy": 7.7, "electron_affinity": 4.98}, "bottom": {"ionisation_energy": 7.7, "electron_affinity": 4.98}, "gap": 2.72}, "one-shot HSE06": {"top": {"ionisation_energy": 8.39, "electron_affinity": 4.15}, "bottom": {"ionisation_energy": 8.39, "electron_affinity": 4.15}, "gap": 4.24}}, "change_in_the_crystal's_ionisation_energy_from_the_bare_film_as_the_faces'_mean": {"r²SCAN+rVV10": -1.13, "one-shot HSE06": -1.14, "methods_agree_on_the_sign": "yes"}}, "r²SCAN+rVV10_structure": {"about": "Coordinations are Hoppe's effective ones, with their weighted bond lengths. An anion's charge is Bader's, with its hydrogens'. A face's anions are those down to 1.2 Å under its outer layer of cations. As cut, each layer has cations at more than one height, and the spacings are between the layers' mean heights, not between single planes.", "space_group_within_0.05_A": "P-1", "its_cut_leaves_two_like_faces": true, "the_crystal": {"coordination": 5.8, "bond_A": 1.943, "bader_charge_e": 2.35, "anions": ["16 O on 3 cations at 1.96 Å, -1.18 e"]}, "layers_of_cations_from_the_top": {"coordination": [5.5, 5.7, 5.8, 5.8, 5.7, 5.5], "bond_A": [1.908, 1.944, 1.943, 1.943, 1.944, 1.908], "bader_charge_e": [2.4, 2.34, 2.35, 2.35, 2.34, 2.4]}, "spacings_between_them_A": [2.568, 2.567, 2.568, 2.567, 2.568], "their_changes_from_the_crystal's_percent": [0.2, 0.2, 0.3, 0.2, 0.2], "each_face's_anions_and_any_foreign_ones_inside": {"top": ["3 F on 1 cation at 1.82 Å, -0.67 e", "2 F on 2 cations at 1.99 Å, -0.73 e", "1 O on 2 cations at 1.80 Å, -1.03 e", "4 O on 3 cations at 1.96 Å, -1.17 e", "1 OH on 2 cations at 1.99 Å, -0.58 e", "1 OH2 on 0 cations, +0.07 e", "1 OH2 on 1 cation at 2.00 Å, +0.07 e"], "bottom": ["3 F on 1 cation at 1.82 Å, -0.67 e", "2 F on 2 cations at 1.99 Å, -0.73 e", "1 O on 2 cations at 1.80 Å, -1.03 e", "4 O on 3 cations at 1.96 Å, -1.17 e", "1 OH on 2 cations at 1.99 Å, -0.58 e", "1 OH2 on 0 cations, +0.07 e", "1 OH2 on 1 cation at 2.00 Å, +0.07 e"]}, "cell_A": [[5.441, 0.0, 0.0], [0.0, 9.167, 0.0], [0.0, 0.0, 33.4]], "fractional_positions": {"H": "0.4168 0.2310 0.7898; 0.4535 0.3928 0.7794; 0.4683 0.8101 0.7567; 0.1751 0.2958 0.7512; 0.9099 0.2382 0.7327; 0.0908 0.7616 0.2673; 0.8256 0.7041 0.2489; 0.5324 0.1897 0.2433; 0.5472 0.6072 0.2207; 0.5840 0.7689 0.2102", "O": "0.3287 0.3217 0.7873; 0.3912 0.7597 0.7347; 0.0732 0.2740 0.7257; 0.3495 0.4916 0.6995; 0.3506 0.9906 0.6823; 0.8526 0.5081 0.6817; 0.1180 0.7690 0.6600; 0.6140 0.7275 0.6591; 0.8893 0.2278 0.6485; 0.3864 0.2672 0.6470; 0.6459 0.0100 0.6249; 0.1458 0.4897 0.6247; 0.1488 0.9892 0.6052; 0.6486 0.5101 0.6048; 0.8902 0.7318 0.5828; 0.3910 0.7688 0.5826; 0.6109 0.2312 0.5710; 0.1096 0.2688 0.5706; 0.8520 0.0098 0.5484; 0.3526 0.4906 0.5480; 0.8527 0.5108 0.5284; 0.3520 0.9901 0.5284; 0.1139 0.7689 0.5059; 0.6131 0.7313 0.5056; 0.3877 0.2687 0.4944; 0.8869 0.2311 0.4942; 0.6489 0.0099 0.4717; 0.1481 0.4891 0.4716; 0.6483 0.5094 0.4520; 0.1490 0.9901 0.4516; 0.8912 0.7311 0.4294; 0.3899 0.7687 0.4291; 0.6098 0.2311 0.4174; 0.1106 0.2682 0.4172; 0.3522 0.4898 0.3952; 0.8520 0.0107 0.3949; 0.8550 0.5102 0.3754; 0.3550 0.9899 0.3752; 0.6145 0.7328 0.3531; 0.1116 0.7721 0.3515; 0.3868 0.2724 0.3409; 0.8828 0.2310 0.3401; 0.1482 0.4918 0.3183; 0.6502 0.0093 0.3177; 0.6513 0.5083 0.3005; 0.9274 0.7259 0.2743; 0.6096 0.2402 0.2654; 0.6721 0.6782 0.2128", "F": "0.6668 0.5179 0.7597; 0.1498 0.9829 0.7581; 0.8833 0.7444 0.7305; 0.6059 0.2164 0.7215; 0.8471 0.9967 0.6977; 0.1538 0.0032 0.3024; 0.3947 0.7833 0.2786; 0.1175 0.2555 0.2696; 0.8512 0.0170 0.2419; 0.3340 0.4820 0.2403", "Ti": "0.1243 0.8818 0.7121; 0.6027 0.6030 0.7116; 0.1174 0.3809 0.6740; 0.5976 0.1346 0.6711; 0.4085 0.8611 0.6335; 0.9040 0.6375 0.6334; 0.9083 0.1281 0.5983; 0.4054 0.3757 0.5961; 0.0986 0.8740 0.5560; 0.6002 0.6298 0.5556; 0.5959 0.1294 0.5215; 0.0916 0.3686 0.5208; 0.9092 0.6314 0.4792; 0.4049 0.8705 0.4786; 0.4006 0.3702 0.4445; 0.9022 0.1259 0.4440; 0.5954 0.6242 0.4040; 0.0925 0.8718 0.4017; 0.0967 0.3625 0.3666; 0.5923 0.1389 0.3666; 0.4032 0.8653 0.3289; 0.8834 0.6190 0.3261; 0.3981 0.3969 0.2884; 0.8765 0.1181 0.2879"}}, "notes_on_the_results": {"doubts": ["The bare film that its change counts from lies on another cut of the crystal, so that change includes rearranging the film from one cut to the other.", "Some of its molecules are on no cation, and can turn at little cost, so its levels and the vacuum's step are those of just one of many nearly tied arrangements."]}, "run_times": ["a crystal's r²SCAN+rVV10 relaxation in VASP, with steps from PET-MAD (24 atoms): 976 s on 16 vCPUs (Intel Xeon).", "a search of the faces with the learned potential PET-MAD, 8 runs (72 to 92 atoms): 166 to 1,583 s each on 16 vCPUs (AMD EPYC, Intel Xeon).", "a film's r²SCAN+rVV10 relaxation in VASP, with steps from PET-MAD, 5 runs (72 atoms): 1,091 to 1,334 s each on 16 vCPUs (AMD EPYC).", "a film's r²SCAN+rVV10 relaxation in VASP, with steps from PET-MAD, 10 runs (92 atoms): 664 to 2,319 s each on 32 vCPUs (AMD EPYC, Intel Xeon).", "relaxations with the learned potential PET-MAD, 6 runs (72 to 92 atoms): 18 to 49 s each on 8 vCPUs (AMD EPYC, Intel Xeon).", "a film's single points in VASP, in r²SCAN+rVV10, r²SCAN, PBEsol and the LDA, with Bader's charges by critic2 (92 atoms): 2,049 s on 32 vCPUs (AMD EPYC).", "a film's one-shot HSE06 single point in VASP, after one in r²SCAN+rVV10, 2 runs (72 to 92 atoms): 1,292 to 2,282 s each on 32 vCPUs (AMD EPYC, Intel Xeon).", "a crystal's single points in VASP, in r²SCAN+rVV10, r²SCAN, PBEsol and the LDA, with Bader's charges by critic2, 2 runs (6 to 24 atoms): 170 to 580 s each on 8 vCPUs (AMD EPYC).", "a crystal's one-shot HSE06 single point in VASP, after one in r²SCAN+rVV10, 2 runs (24 atoms): 318 to 511 s each on 16 vCPUs (AMD EPYC).", "a crystal's single points in VASP, in r²SCAN+rVV10, r²SCAN, PBEsol and the LDA, with Bader's charges by critic2 (24 atoms): 640 s on 16 vCPUs (AMD EPYC).", "a crystal's r²SCAN+rVV10 relaxation in VASP, with steps from PET-MAD (6 atoms): 218 s on 8 vCPUs (AMD EPYC).", "a crystal's one-shot HSE06 single point in VASP, after one in r²SCAN+rVV10 (6 atoms): 351 s on 8 vCPUs (AMD EPYC).", "a film's single points in VASP, in r²SCAN+rVV10, r²SCAN, PBEsol and the LDA, with Bader's charges by critic2 (72 atoms): 2,976 s on 16 vCPUs (AMD EPYC).", "a molecule's r²SCAN+rVV10 relaxation in VASP, and its single points in the other functionals (2 atoms): 496 s on 16 vCPUs (AMD EPYC)."]}